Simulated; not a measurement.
{"material": "amorphous Al₄₀Si₃₀Y₃₀ oxide", "nominal_atomic_percent": {"Al": 15.09, "O": 62.26, "Si": 11.32, "Y": 11.32}, "how_its_cells_were_made": "The learned potential PET-MAD-S 1.6 cooled 6 melts of about 98 atoms (starting temperature 3700 to 4100 K) at 82 to 91 K/ps, with its pressure corrected to DFT's, to 45% of their starting temperature, and then to 300 K in a few ps. VASP, in r²SCAN+rVV10 without spin, then relaxed each glass's atoms and volume at 0 K. Springs kept the hot anions from pairing. So fast a quench leaves more disorder than a real glass has, and the composition may really crystallise or unmix.", "cell": "Number 4 of 6. One cell's values scatter about the glass's.", "atoms_in_the_cell": {"Al": 15, "O": 63, "Si": 12, "Y": 11}, "structure": {"method": "A learned potential's quench, last relaxed in r²SCAN+rVV10 by our DFT code.", "cubic_cell_side_angstrom": 10.813, "positions_angstrom": {"Al": [[8.02, 6.14, 5.87], [6.0, 10.0, 7.56], [2.91, 6.68, 8.9], [9.99, 8.57, 5.8], [4.83, 6.48, 1.13], [8.6, 0.43, 6.51], [0.63, 10.52, 7.69], [7.58, 5.57, 1.34], [0.39, 7.05, 3.62], [3.93, 1.09, 0.27], [2.83, 7.88, 2.94], [4.73, 10.05, 4.38], [10.28, 1.52, 2.37], [4.64, 4.38, 8.65], [9.54, 4.54, 3.91]], "O": [[6.24, 4.45, 4.85], [9.08, 4.77, 5.61], [1.8, 7.65, 4.4], [0.83, 3.21, 9.68], [10.01, 0.83, 0.71], [6.16, 10.33, 3.46], [3.04, 5.02, 4.88], [9.2, 7.29, 6.68], [1.45, 3.67, 6.56], [7.14, 7.11, 4.73], [7.33, 1.52, 10.54], [8.1, 9.25, 1.56], [0.52, 5.48, 0.79], [0.7, 0.31, 2.92], [9.58, 2.76, 3.83], [3.26, 2.1, 9.79], [7.5, 0.06, 7.79], [10.41, 8.17, 0.42], [2.97, 10.15, 10.25], [8.69, 0.68, 3.05], [2.15, 2.3, 3.96], [9.81, 5.35, 8.92], [2.71, 0.96, 1.59], [4.92, 9.96, 6.13], [0.33, 10.34, 9.38], [5.12, 2.21, 0.99], [3.9, 3.93, 7.09], [6.98, 5.94, 7.35], [8.79, 9.83, 5.54], [6.04, 3.44, 9.02], [4.83, 10.67, 8.67], [6.27, 6.45, 2.12], [5.07, 4.89, 0.41], [0.63, 9.16, 6.57], [1.17, 7.52, 2.09], [9.88, 8.0, 4.12], [4.64, 7.88, 0.11], [2.87, 3.66, 0.93], [5.03, 10.5, 0.69], [2.3, 6.21, 7.25], [6.34, 8.3, 7.99], [4.75, 6.2, 8.67], [4.65, 3.85, 2.9], [3.21, 8.49, 8.29], [2.4, 0.13, 7.58], [4.72, 6.99, 6.23], [8.19, 6.85, 0.23], [7.92, 1.7, 5.58], [0.28, 5.34, 3.83], [1.9, 7.27, 10.24], [6.89, 2.44, 3.24], [3.01, 4.73, 9.43], [10.13, 0.87, 7.31], [0.29, 3.0, 1.87], [4.2, 8.38, 4.01], [7.71, 4.14, 0.2], [8.75, 5.07, 2.47], [4.88, 2.07, 4.92], [2.94, 9.16, 1.72], [8.53, 9.07, 9.76], [3.55, 6.36, 2.34], [3.1, 0.0, 4.22], [8.77, 2.83, 9.02]], "Si": [[5.67, 6.92, 7.5], [7.34, 3.01, 9.86], [2.21, 0.88, 3.15], [8.74, 8.39, 0.38], [8.23, 1.89, 4.05], [5.65, 3.18, 4.11], [4.51, 3.66, 1.27], [2.63, 4.81, 6.43], [3.36, 10.08, 8.62], [2.35, 3.4, 10.12], [4.0, 9.27, 0.53], [0.81, 7.01, 0.57]], "Y": [[3.1, 1.94, 6.0], [0.91, 10.26, 0.64], [7.83, 8.9, 3.75], [2.91, 8.33, 6.06], [10.04, 3.95, 0.18], [8.5, 7.02, 8.7], [9.06, 0.49, 9.48], [10.2, 3.83, 7.54], [5.14, 6.19, 4.18], [6.83, 0.59, 1.65], [1.91, 4.25, 2.92]]}}, "density": {"method": "The volume that VASP's r²SCAN+rVV10 gave after the learned potential's quench.", "known_error": "It was 4% from the measured density (root mean square) in 45 oxide glasses and dense films.", "g_per_cm3": 3.58}, "thermal_conductivity": {"method": "Calculated by the harmonic theory of Allen and Feldman, in r²SCAN+rVV10 without spin, by our plane-wave PAW DFT code. That relaxed the cell's atoms again at its volume, to 0.003 eV/Å, and found its force constants by perturbation theory, at 500 eV and Γ. They were interpolated to 4×4×4 wavevectors, with the long-ranged forces of the Born charges. A mode's diffusivity sums its couplings to the others by the heat flux, and we gave that sum's delta function a Gaussian's standard deviation of 1.3 meV, which is four spacings of the lower half of the modes. The modes have Bose–Einstein statistics, and the structure is frozen at every temperature. Anharmonicity, the long free paths of sound waves, any electrons' heat and a film's interfaces are left out.", "known_error": "It usually reads low, and it failed its check on films. For about 55 bulk oxide glasses at room temperature, it gave a median 0.8 of the measured value, and 0.65 to 1.1 for eight in ten. About a quarter of those were measured as diffusivities, which we multiplied by our own heat capacities. For 19 oxide and nitride films the median was 0.8 too, but that range was 0.5 to 1.6, and it predicted the changes between one laboratory's films no better than assuming none. In–Zn and In–Ga–Zn oxides read 0.45 to 0.75, and no oxide of Hf or Zr could be checked. Other temperatures are nearly unchecked, and the cold values can be much lower still, as Si₃N₄'s was at 100 K.", "at_300_k_w_per_m_k": 0.848, "along_x_y_and_z_at_300_k_w_per_m_k": [0.874, 0.804, 0.865], "by_temperature_w_per_m_k": {"100 K": 0.407, "150 K": 0.578, "200 K": 0.698, "250 K": 0.784, "300 K": 0.848, "400 K": 0.931, "500 K": 0.981, "600 K": 1.01}}, "dielectric_response": {"method": "Perturbation theory in r²SCAN+rVV10 by our DFT code, on a shifted 2×2×2 mesh, with the ions' part from the harmonic modes at Γ. One soft mode can dominate that part in a cell.", "known_error": "These weren't themselves checked against measurements. In 356 oxide cells both constants were a median 2% above those of a method in VASP, whose static constant erred by about 25% against measured oxides. That one was 1.6 to 1.8 times too high for five of nine films with much La or Zr, and only 0.4 to 0.6 of the four highest measured constants, those of Nb₂O₅, SrTa₂O₆, LaLuO₃ and a bismuth borate.", "electronic_dielectric_constant": 2.94, "static_dielectric_constant": 9.9, "mean_born_charges_e": {"Al": 2.74, "O": -1.89, "Si": 3.15, "Y": 3.66}}, "run_times": ["r²SCAN+rVV10 relaxation, perturbation theory with a field and Allen–Feldman sums in our DFT code (101 atoms): 486 s on 16 vCPUs (AMD EPYC)."]}